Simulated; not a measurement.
{"formula": "BaLaON", "space_group": "Pmc2_1", "property": "refractive index and optical absorption", "method": {"name": "r²SCAN by independent particles, moved to HSE06's gap, without excitons, local fields, phonons or spin–orbit coupling", "program": "dft", "known_error": "In our tests on 54 crystals with direct gaps over 1.2 eV, it missed the refractive index measured below the gap by 3% on average, while Abbe numbers were about a quarter too high, and absorption near the edge was often only half the measured."}, "notes": ["r²SCAN misplaces the f levels of La, so the transitions from or to them are unreliable.", "The onsets share the error of HSE06's gap. In our tests on 150 semiconductors to which it gave 1 to 4 eV, HSE06 missed the measured gap by 0.3 eV on average, and was up to about 1 eV too narrow in ionic ones.", "The remaining notes are on the crystal's structure and ground state.", "The gap in r²SCAN is typically 20 to 30% too narrow, by our tests."], "structure": {"cell": {"a": 4.353, "b": 7.553, "c": 5.715}, "sites": [["Ba", "2a", 0, 0.1702, 0], ["La", "2b", 0.5, 0.3409, 0.5087], ["O", "2a", 0, 0.194, 0.4737], ["N", "2b", 0.5, 0.3583, 0.926]], "relaxed_in": "r²SCAN", "starting_structure": "a calculated one from the Open Quantum Materials Database"}, "values": {"refractive_index_at_long_wavelengths": 2.24, "electronic_permittivity": 5.03, "refractive_index_at_589_nm": 2.42, "refractive_index_at_589_nm_by_polarisation": {"along a": 2.41, "along b": 2.49, "along c": 2.36}, "birefringence_at_long_wavelengths": 0.091, "birefringence_at_589_nm": 0.133, "abbe_number": null, "onset_of_direct_absorption_at_1_per_μm_eV": 2.51, "onset_above_band_gap_eV": 0.39, "onset_of_direct_absorption_at_10_per_μm_eV": 3.22, "direct_absorption_at_589_nm_per_μm": 0, "efficiency_of_an_ideal_solar_cell_0.5_μm_thick_by_direct_absorption_percent": 10.3}, "ground_state": {"method": "r²SCAN", "program": "dft", "energy_above_hull_meV_per_atom": 85, "magnetic_order": "none"}, "notes_on_the_results": {"notes": ["Every transition is moved up by 0.69 eV, which makes the least direct gap 2.37 eV, as in HSE06. The band gap in HSE06 is 2.12 eV, and without phonons nothing is absorbed between the two.", "The transition across r²SCAN's least direct gap, at Γ, is weak: its Kane energy 2|p|²/m is 0.07 eV, as a mean over polarisations (0.00 along a, 0.21 along b and 0.00 along c). The first transition at that point whose mean Kane energy is 1 eV or more lies 2.69 eV higher.", "The polarisations' onsets lie close together: their spread, from where one reaches 1 per μm to where all do, is 0.01 eV.", "Up to 9 eV, the mean ε₂, smoothed by 0.1 eV, has peaks of 4.5 at 3.8 eV and 4.8 at 5.8 eV.", "The mean index rises by 0.2745 from 656 to 486 nm, for an Abbe number of 5.2, which doesn't count, since the crystal absorbs at or near those wavelengths.", "Sunlight (AM1.5G) offers 12.2 mA/cm² above the band gap of 2.12 eV, of which a film 500 nm thick on a mirror, with no reflection at its front, absorbs 6.2 by direct transitions. With only the radiative loss of a perfect absorber with that gap, a film's efficiency would be 10.3%."]}, "run_times": {"this_property": ["HSE06 single point with band energies (8 atoms, 90 k-points, bands at 5 k-points): 18 s on 16 vCPUs (AMD EPYC).", "r²SCAN single point with independent-particle optics (8 atoms, 90 k-points, 45-point k-mesh for the optics, 102 bands, k·p interpolation between the k-points): 40 s on 4 vCPUs (AMD EPYC).", "r²SCAN single point with independent-particle optics (8 atoms, 90 k-points, 1 k-point for the optics, 49 empty bands): 18 s on 4 vCPUs (AMD EPYC).", "Together these used 8.7 vCPU-minutes."]}}